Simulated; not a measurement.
{"formula": "Bi2Ti2O7", "space_group": "C2/m", "property": "lattice thermal conductivity", "of": {"temperature_K": 300}, "method": {"name": "harmonic phonons by finite displacements in r²SCAN", "program": "Our DFT code for the forces and phonopy 4.13 for the interpolation, with our own scripts for the force constants and sums", "known_error": "In our tests of r²SCAN, 11 of 136 crystals with a measured structure had an imaginary mode, and in 7 crystals whose lowest mode was at 20i to 73i cm⁻¹, VASP's lay within 9 cm⁻¹ of it."}, "notes": ["Wavevectors q are in the reciprocal axes of the conventional cell.", "The vibrations are calculated without spin–orbit coupling, which can shift them with such heavy atoms.", "The remaining notes are on the crystal's structure and ground state.", "With spin–orbit coupling a gap in r²SCAN is usually too narrow, so it needn't be nearer the real one than the gap without."], "structure": {"cell": {"a": 7.598, "b": 8.203, "c": 5.18, "beta": 96.2}, "sites": [["Bi", "4g", 0, 0.2845, 0], ["Ti", "4i", 0.2391, 0, 0.4594], ["O", "2c", 0, 0, 0.5], ["O", "4i", 0.3922, 0, 0.7719], ["O", "8j", 0.2254, 0.3279, 0.7408]], "relaxed_in": "r²SCAN", "starting_structure": "a calculated one from the Alexandria database"}, "values": {"conductivity_W_per_m_K": null}, "ground_state": {"method": "r²SCAN", "program": "our DFT code", "energy_above_hull_meV_per_atom": 47, "magnetic_order": "none"}, "notes_on_the_results": {"notes": ["No conductivity was calculated, since the Boltzmann equation needs every phonon to be real.", "There are imaginary modes at 1 of the 6 wavevectors that were calculated. The lowest calculated mode is 36i cm⁻¹ at q = (1, 0, 1/2). It has 37% of its kinetic energy on Bi, 34% on Ti and 28% on O. So the crystal would distort at 0 K, unless zero-point motion prevents it. Heat can make such a structure stable, which harmonic phonons can't show.", "The remaining notes are on the crystal's structure and ground state.", "Another structure of this formula, one from the Materials Project in space group Pna2_1, lies 29 meV per atom below the crystal.", "Without spin–orbit coupling, a wide gap in r²SCAN of an oxide of Bi is typically within about 10% of the measured edge of absorption."]}, "run_times": {"this_property": ["Our DFT code, r²SCAN single point, 23 runs (11 atoms, 128 k-points): 12 to 37 s each on 4 vCPUs, summing to 9.3 min.", "Our DFT code, r²SCAN single point, 67 runs (22 atoms, 64 k-points): 12 to 26 s each on 16 vCPUs (AMD EPYC), summing to 18 min.", "Our DFT code, r²SCAN DFPT permittivity and Born charges with their ground state (11 atoms, 54 k-points, further k-points of its own for the field's response): 11 s on 16 vCPUs (AMD EPYC).", "phonopy, phonon spectrum and thermal properties from given force constants (11 atoms): 3 s on 4 vCPUs (AMD EPYC).", "phonopy, phonon density of states from given force constants (11 atoms): 2 s on 4 vCPUs (AMD EPYC).", "Together these used 5.4 vCPU-hours."]}}